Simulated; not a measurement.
{"formula": "SrCa2Al2Ge2", "space_group": "Immm", "property": "relaxed structure and formation energy", "method": {"name": "r²SCAN", "program": "dft", "known_error": "On alloys and other crystals with few anions or none in our tests, it missed measured formation enthalpies by 0.05 eV per atom and volumes by 1.5% on average. Its competing phases and elements may have used one too. Put on one zero, their energies agreed within 0.13 meV per atom in nine of ten, but about one magnetic run in fifty ended in another state."}, "notes": ["A learned potential took the relaxation's first steps, and DFT finished it. No distortion of lower symmetry was looked for, except any that an order of spins or orbitals brings, so the crystal may be unstable against one.", "The hull is built from a list of measured and predicted phases of these elements, in the same method. Most of those were relaxed by a learned potential and then loosely by DFT, which in a few left the potential's cell as it was.", "The states at the Fermi level are averaged over about 0.1 eV.", "Our list of phases has no other structure of this formula, so none was compared."], "structure": {"cell": {"a": 4.166, "b": 4.685, "c": 18.563}, "sites": [["Sr", "2a", 0, 0, 0], ["Ca", "4j", 0.5, 0, 0.1865], ["Al", "4i", 0, 0, 0.4304], ["Ge", "4j", 0.5, 0, 0.3534]], "relaxed_in": "r²SCAN", "before_relaxation": {"source": "a calculated one from the Open Quantum Materials Database", "space_group": "Immm", "cell": {"a": 4.176, "b": 4.667, "c": 18.668}, "sites": [["Sr", "2a", 0, 0, 0], ["Ca", "4j", 0.5, 0, 0.1864], ["Al", "4i", 0, 0, 0.4307], ["Ge", "4j", 0.5, 0, 0.3527]]}}, "values": {"formation_energy_eV_per_atom": -0.615, "energy_above_hull_meV_per_atom": 0, "cohesive_energy_eV_per_atom": 3.6, "band_gap_eV": 0.0, "states_at_fermi_level_per_eV_per_atom": 0.25, "unenhanced_sommerfeld_coefficient_mJ_per_K2_per_mol_of_atoms": 0.58, "density_g_per_cm3": 3.36, "volume_Å3_per_atom": 25.88, "magnetic_order": "none", "dimensions_of_bonding": 3, "is_polar": false, "nearest_neighbours_Å": {"Al–Ge": 2.53, "Ca–Ge": 3.1, "Sr–Al": 3.39}, "neighbours": {"Sr": "8 Al at 3.39 Å, 4 Ge at 3.59 Å and 4 Ca at 4.04 Å", "Ca": "5 Ge (1 at 3.10 and 4 at 3.22 Å), 2 Al at 3.19 Å, 4 Ca at 3.92 Å and 2 Sr at 4.04 Å", "Al": "2 Ge at 2.53 Å, 1 Al at 2.59 Å, 2 Ca at 3.19 Å and 4 Sr at 3.39 Å", "Ge": "2 Al at 2.53 Å (111° apart), 5 Ca (1 at 3.10 and 4 at 3.22 Å) and 2 Sr at 3.59 Å"}, "lowest_mixture_of_other_formulas": [{"formula": "Ca3Al2Ge2", "space_group": "Immm", "share_of_atoms": 0.667, "formation_energy_eV_per_atom": -0.608, "structure_is_from": "the Materials Project"}, {"formula": "Sr3Al2Ge2", "space_group": "Immm", "share_of_atoms": 0.333, "formation_energy_eV_per_atom": -0.602, "structure_is_from": "the Materials Project"}], "energy_above_that_mixture_meV_per_atom": -9}, "notes_on_the_results": {"notes": ["The formation energy is relative to fcc Sr (ferromagnetic in r²SCAN, unlike the real metal; the moments lower it by about 8 meV per atom), fcc Ca, fcc Al and diamond Ge.", "No moments survive from a start with parallel spins.", "Its electrons could fill whole bands, but these overlap the next by at least 1.64 eV."]}, "run_times": {"relaxation_and_ground_state": ["The learned potential PET-MAD, first guess at the structure, which DFT may not use (7 atoms): 10 s on 4 vCPUs (Intel Xeon).", "r²SCAN single point, 4 runs (7 atoms): from 11 s (240 k-points, light settings) to 22 s (240 k-points, spin-polarised, light settings) on 4 vCPUs (AMD EPYC), summing to 65 s.", "r²SCAN relaxation (7 atoms, 200 k-points, 5 steps): 10 s on 16 vCPUs (AMD EPYC).", "r²SCAN single point with band energies (7 atoms, 336 k-points, bands at 239 k-points): 13 s on 16 vCPUs (AMD EPYC).", "Together these used 11 vCPU-minutes."]}}